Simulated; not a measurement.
{"formula": "Ba3In2O5Te", "space_group": "P4/mmm", "property": "band gap", "method": {"name": "HSE06, without phonons or spin–orbit coupling, but for the values that name the coupling", "program": "dft"}, "notes": ["The change that spin–orbit coupling makes to the gap is from HSE06 made self-consistent with it.", "In our tests on 16 gaps under 4 eV, HSE06 with the coupling was 0.2 eV narrower than measured on average, and it can be 1 eV narrower in an ionic crystal."], "values": {"band_gap_eV": 0.7, "gap_type": "direct", "valence_top_at": "Γ", "conduction_bottom_at": "Γ", "least_direct_gap_eV": 0.7, "band_gap_with_spin_orbit_eV": 0.42, "least_direct_gap_with_spin_orbit_eV": 0.42}, "structure": {"cell": {"a": 4.266, "c": 11.963}, "sites": [["Ba", "1a", 0, 0, 0], ["Ba", "2g", 0, 0, 0.3347], ["In", "2h", 0.5, 0.5, 0.1727], ["O", "1c", 0.5, 0.5, 0], ["O", "4i", 0, 0.5, 0.1942], ["Te", "1d", 0.5, 0.5, 0.5]], "relaxed_in": "r²SCAN", "starting_structure": "a calculated one, made by putting other elements into a structure from the Materials Project or the Crystallography Open Database and relaxing it with the learned potential PET-OMat"}, "ground_state": {"method": "r²SCAN", "program": "dft", "energy_above_hull_meV_per_atom": 0, "band_gap_eV": 0.25, "band_gap_with_spin_orbit_eV": 0.0, "magnetic_order": "none"}, "notes_on_the_results": {"on_the_method": {"known_error": "In our tests on 27 semiconductors to which it gave under 1 eV, HSE06 missed the measured gap by 0.2 eV on average."}}, "run_times": {"this_property": ["HSE06 single point with band energies, 3 runs (11 atoms): from 25 s (64 k-points, bands at 3 k-points) to 47 s (147 k-points, bands at 3 k-points) on 16 vCPUs (AMD EPYC), summing to 1.9 min.", "HSE06 single point (11 atoms, 64 k-points): 16 s on 16 vCPUs (AMD EPYC).", "HSE06+SOC single point (11 atoms, 64 k-points): 1.7 min on 16 vCPUs (AMD EPYC).", "HSE06+SOC single point with band energies (11 atoms, 64 k-points, bands at 3 k-points): 3.9 min on 16 vCPUs (AMD EPYC).", "Together these used 2.1 vCPU-hours."]}}